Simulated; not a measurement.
{"formula": "Ba4Y2Cu6O13", "space_group": "Fmmm", "property": "a calculation that gave no result", "of": {"calculation": "magnetocrystalline anisotropy", "settings": {"functional": "r2SCAN", "self-consistent": false}}, "method": {"name": "magnetocrystalline anisotropy, for the crystal as relaxed in r²SCAN+U (U = 3 eV on Cu)", "program": "dft"}, "notes": ["The remaining notes are on the crystal's structure and ground state.", "In our tests on ten oxides and oxychlorides of divalent Cu, the gap in r²SCAN with a U missed measured ones by 0.4 eV on average, and was from 1.0 too narrow to 0.4 too wide.", "r²SCAN+U can choose the wrong magnetic order, or give one to a crystal that really has none."], "structure": {"cell": {"a": 7.668, "b": 7.815, "c": 23.596}, "sites": [["Ba", "16n", 0.2415, 0, 0.0963], ["Y", "8d", 0.25, 0, 0.25], ["Cu", "8h", 0, 0.24, 0], ["Cu", "16m", 0, 0.2484, 0.3192], ["O", "4a", 0, 0, 0], ["O", "8i", 0, 0, 0.1878], ["O", "8i", 0, 0, 0.3091], ["O", "16j", 0.25, 0.25, 0.1897], ["O", "16m", 0, 0.2253, 0.4238]], "relaxed_in": "r²SCAN+U (U = 3 eV on Cu)", "starting_structure": "a calculated one from the Alexandria database"}, "ground_state": {"method": "r²SCAN+U", "program": "dft", "energy_above_hull_meV_per_atom": 12, "magnetic_order": "antiferromagnetic"}, "notes_on_the_results": {"notes": ["The anisotropy is not settled, since the spins' response to spin–orbit coupling could not be solved in second variation. Self-consistent runs, which don't need that response, weren't made."]}, "run_times": {"this_calculation": ["r²SCAN single point with force-theorem magnetic anisotropy, stopped by an error (25 atoms, 25 k-points, spin-polarised): 82 s on 16 vCPUs (AMD EPYC).", "r²SCAN single point (25 atoms, 25 k-points, spin-polarised): 2.1 min on 4 vCPUs (AMD EPYC).", "r²SCAN single point (25 atoms, 75 k-points, spin-polarised): 77 s on 16 vCPUs (AMD EPYC).", "pymatgen, Ewald sums of magnetic dipoles: 1 s on 4 vCPUs (AMD EPYC).", "Together these used 51 vCPU-minutes."]}}